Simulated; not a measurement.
{"step": "HCOOH* → HCO* + OH*", "face": "Cu(111)", "about": "Part of a network of reactions for the thermal atomic layer deposition of Cu on itself. The slab was cut from the crystal at rev-vdW-DF2's lattice (a = 3.608 Å), and is 6.2 Å thick, with its lowest 50% of atoms held. In rev-vdW-DF2's tests of this slab with Cl, CO and an adatom, a finer k-mesh than the energies' moved an energy of adsorption by up to 0.02 eV (1.4%), a wider cell (where the site was the same) by 0.03 eV (2.2%), and more held layers by 0.04 eV (3.0%), where the percentages are of those energies' mean size.", "method": "Plane-wave PAW DFT in our DFT code. rev-vdW-DF2 made the structures and vibrations, from starts that learned potentials proposed, and r²SCAN+rVV10, optB88-vdW and RPBE are single points on those structures. optB88-vdW is close kin to rev-vdW-DF2, so their agreement shows little, and RPBE has no dispersion, so it binds large fragments too weakly. A star marks what is adsorbed. Each fragment is alone in its cell on a clean face, where a film that grows is crowded and rough. Energies are electronic, with no zero-point energy unless they say so. The slab is Cu64, with its lowest 32 atoms held, in a cell of 0.90 nm² by 25 Å, with a dipole correction. Its k-mesh is 2×2 shifted for structures and 4×4 shifted for energies, which are extrapolated from a Gaussian smearing of 0.2 eV. Each energy had a search for lower electronic states. rev-vdW-DF2's also tested for a magnet, and the other methods have spin only where it found one. Wavenumbers are with the slab held still, so by the reduced mass the stretch of a bond to one of its atoms is too low, by up to about half where that atom is much the lighter. Reactants and products are each at their lowest found, and apart, from runs that aren't among those timed here. Free molecules and solids were relaxed in rev-vdW-DF2 too, in cells and meshes of their own, and each method has one cutoff for them and the slab. Atoms count as bonded within 1.22 times the sum of their covalent radii plus 0.1 Å, and hollows of different stacking aren't told apart.", "search": "The learned potential PET-MAD began 18 scans and 40 guesses with the bonds half made, and refined the lowest, which it also tried at 24 other places. Another learned potential climbed from 32 copies of the lowest tops. DFT tried 2 of the lowest paths, and a lower one may exist. Moves between sites and conformers are taken to be faster than the step. One calculator jumped between all these structures, which is the likely cause of any warning on its trajectory's energy.", "known_errors": ["Against 15 barriers of small molecules on Ru, Rh, Ir and NiAl, derived from measurements (three are those of functionals that match molecular beams, one of them RPBE), the mean absolute error was 0.41 eV (46% of the mean size) in rev-vdW-DF2, 0.50 (55%) in r²SCAN+rVV10, 0.35 (39%) in optB88-vdW and 0.16 (18%) in RPBE. On average rev-vdW-DF2 put the 7 from the gas 0.56 eV (77%) too low, the 5 splittings on the surface 0.29 eV (31%) too low and the 3 recombinations 0.28 eV (22%) too high. In rev-vdW-DF2, 29 differences between them of over 0.2 eV (0.87 on average) were 58% off, and 86% had the right sign. So rev-vdW-DF2 missed our pass mark (0.2 eV and 25%, with differences under 50% off and 85% right in sign). RPBE met it. Trends between faces are barely tested. No measured case had a halogen, a precursor or a large ligand, or was on Mo or a silicide.", "A random 162 steps were searched again on PET-MAD alone, about three times as hard and from another seed. In rev-vdW-DF2 its top was over 0.1 eV lower (about 14% of a typical barrier) in 24, and that much higher in 11. Only 10 of the lower ones were converged saddles that lead to the products, and those were at most 0.5 eV lower.", "As a test of the program alone, VASP made r²SCAN+rVV10 single points on the same structures for 1099 steps of smaller fragments without spin. Its barriers differed from our DFT code's by a mean 0.004 eV (0.6% of their mean size), and by at most 0.03."], "outcome": "The top is a saddle that was converged on DFT's forces, with a negative curvature along its mode. DFT relaxations from its two sides gave the structures before and after it. Those could stop at 0.05 eV/Å, so either may be a shelf and no true minimum.", "top_above_the_reactants_eV": {"rev-vdW-DF2": 1.29, "r²SCAN+rVV10": 1.14, "optB88-vdW": 1.27, "RPBE": 1.69, "range": "0.55 eV, 41% of their mean size (0.15 eV without RPBE)"}, "top_above_the_free_molecule_eV": {"rev-vdW-DF2": 0.86, "r²SCAN+rVV10": 0.52, "optB88-vdW": 0.8, "RPBE": 1.8, "range": "1.28 eV, 129% of their mean size (0.34 eV without RPBE)", "signs": "agree"}, "reaction_energy_eV": {"rev-vdW-DF2": 0.87, "r²SCAN+rVV10": 0.57, "optB88-vdW": 0.84, "RPBE": 1.26, "range": "0.69 eV, 78% of their mean size (0.30 eV without RPBE)", "signs": "agree"}, "rates": {"about": "By transition-state theory, at kT/h over the highest in free energy of the top and the two sides, with no tunnelling, diffusion or count of equivalent paths. Where two fragments meet, a constant is per site, and is to be multiplied by both coverages. The adsorbate's atoms vibrate harmonically on a rigid slab, with imaginary modes and those under 50 cm⁻¹ raised to that, which understates the entropy of what is loosely bound.", "°C": [200, 300, 400], "forward": {"rev-vdW-DF2_zero_point_change_to_the_top_eV": -0.09, "rev-vdW-DF2_prefactor_over_the_top_at_300_°C_per_s": "3.8e+11", "log10_rate_constant_per_s": {"rev-vdW-DF2": [-1.3, 1.0, 2.6], "r²SCAN+rVV10": [0.3, 2.3, 3.8], "optB88-vdW": [-1.1, 1.2, 2.8], "RPBE": [-5.5, -2.5, -0.4], "range": [5.8, 4.8, 4.2], "range_without_RPBE": [1.6, 1.3, 1.2]}}, "backward": {"rev-vdW-DF2_zero_point_change_to_the_top_eV": 0.02, "rev-vdW-DF2_prefactor_over_the_top_at_300_°C_per_s": "1.8e+12", "log10_rate_constant_per_s": {"rev-vdW-DF2": [7.6, 8.4, 9.0], "r²SCAN+rVV10": [6.0, 7.1, 7.8], "optB88-vdW": [7.5, 8.3, 8.9], "RPBE": [7.5, 8.3, 8.9], "range": [1.6, 1.3, 1.2], "range_without_RPBE": [1.6, 1.3, 1.2]}}, "from_the_gas": {"about": "Of an ideal gas that is trapped at every collision, and then either leaves or takes this step, on 15 sites a nm².", "collisions_per_site_and_s_at_10_Pa": [12000.0, 11000.0, 10000.0], "log10_chance_per_collision": {"rev-vdW-DF2": [-13.1, -11.5, -10.3], "r²SCAN+rVV10": [-9.4, -8.4, -7.7], "optB88-vdW": [-12.5, -10.9, -9.8], "RPBE": [-23.1, -19.7, -17.3], "range": [13.7, 11.3, 9.6], "range_without_RPBE": [3.7, 3.1, 2.6]}}}, "in_rev-vdW-DF2": {"apart": {"HCOOH*": "O to 1 Cu", "HCO*": "C to 1 Cu; O to 1 Cu", "OH*": "O to 3 Cu"}, "along_the_path": {"before": {"eV_against_the_top_on_the_structures_mesh": -1.28, "parting_C2–O4_Å": 1.32, "bonded": "O to 1 Cu"}, "top": {"eV_against_the_top_on_the_structures_mesh": 0.0, "parting_C2–O4_Å": 1.84, "bonded": "O to 1 Cu; C to 1 Cu; O to 2 Cu"}, "after": {"eV_against_the_top_on_the_structures_mesh": -0.19, "parting_C2–O4_Å": 2.71, "bonded": "O to 1 Cu; C to 1 Cu; O to 2 Cu"}}, "at_the_top": {"bonds_to_the_slab_Å": {"O1–Cu(s)": [2.07], "C2–Cu(s)": [1.99], "O4–Cu(s)": [2.07, 2.15]}, "own_bonds_Å": {"O1–C2": 1.26, "C2–H3": 1.1, "O4–H5": 0.98}, "bader_charge_e": -0.72, "bader_charges_e": {"O1": -1.1, "C2": 0.8, "H3": 0.07, "O4": -1.03, "H5": 0.54}, "work_function_eV": {"clean": 5.02, "with_it": 4.6}, "d_band_centre_of_the_bonded_atoms_when_clean_eV": -2.44, "largest_move_of_a_slab_atom_Å": 0.13, "wavenumbers_cm-1": "269i 104 140 164 255 313 441 450 492 780 944 1142 1353 2909 3540", "structure_Å": "O1 0.00 0.00 2.03; C2 -1.24 0.12 1.87; H3 -1.91 -0.08 2.73; O4 -1.67 1.89 1.66; H5 -1.48 2.43 2.45; Cu(s) 0.77 -0.05 0.11; Cu(s) -1.86 -0.19 0.01; Cu(s) -3.11 2.16 0.07; Cu(s) -0.49 2.25 0.00"}}, "notes": ["In RPBE the reactant lies above the free molecule at this structure, so that method's rates here mean little.", "No barrier was sought between the gas and its adsorbed state."], "run_times": ["a search for a fragment's poses with the learned potential PET-MAD (69 atoms): 529 s on 16 vCPUs (AMD EPYC).", "a search for a step's saddles with the learned potential PET-MAD (69 atoms): 953 s on 16 vCPUs (Intel Xeon).", "rev-vdW-DF2 search for a saddle and its ends in our DFT code, with the learned potential PET-MAD choosing the steps (69 atoms): 1,272 s on 16 vCPUs (Intel Xeon).", "rev-vdW-DF2 relaxation of a slab in our DFT code (64 atoms): 33 s on 16 vCPUs (AMD EPYC).", "rev-vdW-DF2 single point on a slab in our DFT code, with a search for lower electronic states, 3 runs (64 to 69 atoms): 22 to 346 s each on 16 vCPUs (AMD EPYC).", "r²SCAN+rVV10 single point on a slab in our DFT code, with a search for lower electronic states, 2 runs (64 to 69 atoms): 197 to 210 s each on 16 vCPUs (AMD EPYC).", "optB88-vdW single point on a slab in our DFT code, with a search for lower electronic states, 2 runs (64 to 69 atoms): 73 to 100 s each on 16 vCPUs (AMD EPYC, Intel Xeon).", "RPBE single point on a slab in our DFT code, with a search for lower electronic states, 2 runs (64 to 69 atoms): 50 to 82 s each on 16 vCPUs (AMD EPYC, Intel Xeon).", "searches for saddles and their ends with a learned potential, and not DFT (69 atoms): 24 s on one shared H100.", "rev-vdW-DF2 force constants of an adsorbate by finite differences in our DFT code (69 atoms): 353 s on 16 vCPUs (AMD EPYC)."]}